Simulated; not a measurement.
{"property": "capture of carriers at a defect's level", "host": "wurtzite AlN", "formula": "AlN", "space_group": "P6_3mc", "defect": "C on a site of N next to Y on a site of Al", "symbol": "C_N–Y_Al", "level": "(+3/+2)", "series": ["Capture at the levels of C_N–Y_Al in wurtzite AlN", "Capture at the (+3/+2) level of C_N in wurtzite AlN, alone and with a neighbouring defect", "Capture at the (+3/+2) level of Y_Al in wurtzite AlN, alone and with a neighbouring defect"], "method": "Every value is calculated by DFT, and not measured, in our plane-wave PAW DFT code. Each is under its method's name: the screened hybrid HSE06; DD-r²SCAN, which is r²SCAN with a share of 1/ε∞ = 0.236 of unscreened exact exchange; the middle-range hybrid HISS; or plain r²SCAN, whose gap is too narrow. The cell has 160 sites, on r²SCAN's lattice, with one mean-value k-point and smooth cutoffs centred on 480 eV (HSE06 and HISS) and 510 eV (DD-r²SCAN and r²SCAN). Each charge's start came from a search of many sites, shapes and spins in r²SCAN and HSE06, on an earlier build. HSE06 relaxed those starts. To find two states that a downhill path joins, one charge's structure is then given the other charge and relaxed. Each method relaxed both states at those spins, and followed each along the line through the minima, with closed shells kept unpolarised. Lower electronic states were searched for at both minima's structures, and not at the other points. The points take a looser SCF tolerance than the default, which moved a test's energy by under 0.2 meV. Where the carrier leaves its orbital on the defect, the difference of the two curves is extended as a straight line. Levels have Kumagai and Oba's correction (Phys. Rev. B 89, 195205), and count from that method's own band edges. The ions beyond the cell are added, as a second vibration that a point charge displaces, to the relaxation energies, Huang–Rhys factors, light, barriers and cross-sections. Cross-sections follow Alkauskas, Yan and Van de Walle (Phys. Rev. B 90, 075202), on each method's anharmonic curves. All take HSE06's electron–phonon coupling with the bands within 26 meV of the edge, uncorrected for the cell's charge, and a point charge's Sommerfeld factor at HSE06's harmonic mean mass. That analysis is by our own code. There is no spin–orbit coupling, dispersion term, vibrational entropy or narrowing of the gap by vibrations.", "lab_check": {"result": "This kind missed most of the marks that were set before it was compared with measurements. Only its levels passed. The figures are HSE06's, mostly for Si, Ge and GaN, and no gate oxide or silicon nitride was checked.", "levels": "Passed in HSE06 and DD-r²SCAN, and missed in the other two. 55 of 57 were found, and missed by 0.13 eV on average (10% of the gap), and by up to 0.67. DD-r²SCAN's missed by 0.13, HISS's by 0.18 and r²SCAN's by 0.28. Differences within a host missed by 0.14 eV, which is 90% of their mean size, though those over 0.2 eV had the right sign in 93% of pairs. The only three in oxides (Ga₂O₃ and ZnO) were all about 0.4 eV too shallow (34 to 71% of their depth). HSE06's gaps of GaN and AlN are 8% too narrow, and the other hybrids' 5 to 16% too wide. Oxides' gaps may be further off.", "relaxation_energies": "Missed. 20 were too large by 0.17 eV on average (53% of the measured mean), as an offset and not a factor, and the other hybrids' were larger still. In GaN about 0.07 eV of that comes from how the measured ones are defined. Changes within a host were good to 28%, and those over 0.1 eV had the right sign in 96% of pairs. Ten phonon energies were 37% too low, largely as they leave out the ions beyond the cell.", "light": "Missed. All 16 energies were too low, by 0.45 eV on average (17%; DD-r²SCAN's missed by 12% and HISS's by 11%) and by up to 1.3 in ZnO, though changes over 0.2 eV within a host all had the right sign. Ten widths in GaN were within 11% on average, but their order was unreliable.", "cross_sections": "Missed badly. 30 of 44 got a value. The 16 that release under three times their relaxation energy were off by a median factor of 10, and by up to 10⁵. The other 14 were off by a median factor of about 6,000, and by up to 10¹⁰ or more, nearly all too low, as were all 7 at attractive centres.", "barriers": "Missed. The cross-sections' own had a value for only 11, which missed by 0.02 eV on average, or as much as their size. Of the 16 classical barriers on the curves, 8 were under 0.1 eV, and the rest were 0.12 to 2.3 eV. So a high barrier or a small cross-section here doesn't show that the real capture is slow."}, "known_error": "A random sample, of 69 levels of 25 defects, was repeated in HSE06 in a cell about twice as large, at one k-point. In gaps over 2 eV the levels moved by 0.3% of the gap on average, the relaxation energies by 1.5% of their mean and the barriers by 5% of theirs. In narrower gaps those were 1.3%, 7% and 27%, the last mostly in a few cases. Cross-sections typically moved under twofold, but at worst by over 10⁵ (in Ge). By the later, fuller set of those repeats, about one in nine distances between the minima, and one in seven Huang–Rhys factors, moved by 10% or more. Searching 26 crossings in all coordinates changed their barriers by about 20% of their mean, and lowered 5 by over 0.1 eV. In a small cell, VASP's HSE06 repeated 172 sums of the two relaxation energies to 0.3% of their mean in the wider gaps, and to 0.5% in the narrower. In one more it ended in another electronic state, and was 55% higher. A barrier that rests on an extended curve is rough. Searching 61 defects again, with three times the random moves, found a lower state at 7 of their 183 stable charges (4%).", "definitions": "Q is the mass-weighted distance along the straight line from the higher charge's minimum (x = 0) to the lower's (x = 1). A charge's relaxation energy is its energy at the other's structure above its own minimum. Its phonon energy is from the cell's curvature along Q about that minimum, and its Huang–Rhys factor counts the phonons in its relaxation. A barrier on the curves is the least classical energy at which the two states meet, with the carrier at its band's edge. Tunnelling or a crossing off the line can make a real activation energy far lower, and a repulsive centre's field adds to it. Marcus's is (released − λ)²/4λ, for the mean relaxation energy λ, where the two are within twofold. A capture is inverted if it releases more than the final charge's relaxation energy. Light's energies are vertical ones, between the level and that band's edge. They're given where they lie in the gap and both charges keep the carrier on the defect, and don't show that it glows. A width is at half height, for a Gaussian. It takes one vibration along the line for all those in the cell, and so is narrower than they would give wherever soft and stiff ones both take part. A cross-section is for direct capture by many phonons alone, into one final structure, and is the coefficient over √(3kT/m), with the density-of-states mass. It leaves out capture through excited or hydrogen-like states, other vibrations, Auger capture and light, so a real one can be far larger. The carrier is taken to be in its band, though many oxides trap holes by themselves. A host's atom between the sites, with an empty site beside it, has sometimes just swung aside by about 1 Å, with its bonds whole. A small v is a vacancy.", "notes_with_values_in_HSE06_unless_they_name_another_method": ["Some of these results are doubtful; see the notes after them."], "band_gap_eV": {"HSE06": 5.59, "DD-r²SCAN": 6.65, "HISS": 6.62, "r²SCAN": 4.91}, "level_above_valence_band_eV": {"HSE06": 0.72, "DD-r²SCAN": 1.08, "HISS": 1.11, "r²SCAN": 0.09}, "distance_between_the_minima_u½Å": {"HSE06": 2.62, "DD-r²SCAN": 2.62, "HISS": 2.59, "r²SCAN": 2.56}, "longest_move_of_an_atom_Å": {"HSE06": 0.32, "DD-r²SCAN": 0.32, "HISS": 0.3, "r²SCAN": 0.31}, "part_of_each_relaxation_energy_from_ions_beyond_the_cell_eV": 0.2, "states": [{"charge": 3, "net_spin_μB": 0, "structure_in_HSE06": "One C lies between the sites, with 1 N at 1.36 Å, 2 Al at 2.00 to 2.01 Å and 1 Y at 2.43 Å. One Y lies 0.35 Å from a 4-fold site of Al, with 4 N at 2.15 to 2.95 Å and 1 C at 2.43 Å. A 4-fold site of N is empty, 1.18 Å from the C and 1.56 Å from the Y. Those two atoms are 2.43 Å apart. Of the host's other atoms, these have drawn together: Al–N from 3.08 to 2.28 Å and Al–N from 3.08 to 2.27 Å. Of the host's other atoms, these have drawn apart: Al–N from 1.90 to 3.04 Å.", "relaxation_energy_eV": {"HSE06": 1.13, "DD-r²SCAN": 1.22, "HISS": 1.29, "r²SCAN": 0.96}, "phonon_energy_meV": {"HSE06": 37, "DD-r²SCAN": 39, "HISS": 40, "r²SCAN": 36}, "Huang_Rhys_factor": {"HSE06": 27.0, "DD-r²SCAN": 28.0, "HISS": 29.0, "r²SCAN": 23.0}}, {"charge": 2, "net_spin_μB": 1, "structure_in_HSE06": "One C lies 0.91 Å from a 4-fold site of N, with 1 N at 1.53 Å, 2 Al at 1.96 to 1.98 Å and 1 Y at 2.33 Å. One Y lies on a 4-fold site of Al, with 4 N at 2.14 to 2.97 Å and 1 C at 2.33 Å. Those two atoms are 2.33 Å apart. Of the host's other atoms, these have drawn together: Al–N from 3.08 to 2.30 Å. Of the host's other atoms, these have drawn apart: Al–N from 1.90 to 3.17 Å.", "relaxation_energy_eV": {"HSE06": 1.05, "DD-r²SCAN": 1.12, "HISS": 1.16, "r²SCAN": 0.99}, "phonon_energy_meV": {"HSE06": 33, "DD-r²SCAN": 34, "HISS": 35, "r²SCAN": 33}, "Huang_Rhys_factor": {"HSE06": 27.0, "DD-r²SCAN": 29.0, "HISS": 29.0, "r²SCAN": 26.0}}], "electron_capture": {"reaction": "C_N–Y_Al(+3) + e⁻ → C_N–Y_Al(+2)", "centre": "attractive", "energy_released_eV": {"HSE06": 4.88, "DD-r²SCAN": 5.57, "HISS": 5.5, "r²SCAN": 4.82}, "barrier_on_the_curves_eV": {"HSE06": "over 2.5", "DD-r²SCAN": "over 2.5", "HISS": "over 2.5", "r²SCAN": "over 2.5"}, "Marcus's_barrier_eV": {"HSE06": "over 2.5", "DD-r²SCAN": "over 2.5", "HISS": "over 2.5", "r²SCAN": "over 2.5"}, "emitted_light_eV": {"HSE06": 3.83, "DD-r²SCAN": 4.45, "HISS": 4.35, "r²SCAN": 3.83}, "its_width_at_0_K_eV": {"HSE06": 0.52, "DD-r²SCAN": 0.53, "HISS": 0.54, "r²SCAN": 0.51}, "doubts_on_the_cross_section": "In HSE06 the capture releases over three times its relaxation energy, where one vibration gives far too little, and other routes usually take over. An attractive centre often captures much faster through its hydrogen-like states.", "direct_multiphonon_cross_section_at_300_K_cm²": {"HSE06": "under 1e-24", "DD-r²SCAN": "under 1e-24", "HISS": "under 1e-24", "r²SCAN": "under 1e-24"}, "in_HSE06": {"coupling_eV_per_u½Å": 0.033, "coupling_taken_at": "C_N–Y_Al(+2)", "Sommerfeld_factor_at_300_K": 33.0}}, "hole_capture": {"reaction": "C_N–Y_Al(+2) + h⁺ → C_N–Y_Al(+3)", "centre": "repulsive", "energy_released_eV": {"HSE06": 0.72, "DD-r²SCAN": 1.08, "HISS": 1.11, "r²SCAN": 0.09}, "barrier_on_the_curves_eV": {"HSE06": 0.04, "DD-r²SCAN": 0.0, "HISS": 0.01}, "Marcus's_barrier_eV": {"HSE06": 0.03, "DD-r²SCAN": 0.0, "HISS": 0.0, "r²SCAN": 0.2}, "absorbed_light_that_frees_the_carrier_eV": {"HSE06": 1.77, "DD-r²SCAN": 2.2, "HISS": 2.27, "r²SCAN": 1.08}, "doubts_on_the_cross_section": "A point charge overstates the repulsion of so heavy or weakly screened a carrier.", "direct_multiphonon_cross_section_at_300_K_cm²": {"HSE06": 2.9e-22, "DD-r²SCAN": 1e-21, "HISS": 8.8e-22, "r²SCAN": "under 1e-24"}, "its_range_among_the_hybrids_in_decades": 0.5, "in_HSE06": {"coupling_eV_per_u½Å": 0.0041, "coupling_taken_at": "C_N–Y_Al(+3)", "Sommerfeld_factor_at_300_K": 4.3e-06, "coefficient_at_300_K_cm³_per_s": 2.7e-15, "cross_section_cm²": {"150 K": 5.5e-24, "450 K": 1.8e-21}, "its_activation_energy_near_300_K_eV": 0.13}}, "agreement_between_methods": {"the_level_lies": {"in the gap's lower half": "HSE06, DD-r²SCAN, HISS and r²SCAN"}, "the_lower_barrier_on_the_curves_is": {"the hole's": "HSE06, DD-r²SCAN, HISS and r²SCAN"}, "the_electron's_capture_is": {"inverted": "HSE06, DD-r²SCAN, HISS and r²SCAN"}, "the_hole's_capture_is": {"not inverted": "HSE06, DD-r²SCAN, HISS and r²SCAN"}, "range_of_λ_among_the_hybrids_as_percent_of_its_mean": 12}, "atoms_in_HSE06": {"orbital_that_takes_the_carrier": "By Löwdin's projections at x = 0.5 and one k-point, which can make like atoms differ, it has 52% on C1 (mostly p), 13% on N1 (mostly p) and 7% on Y1 (mostly d), and 2% on the half of the atoms that is furthest from the defect.", "bonds_and_near_distances_that_change_most_Å_from_+3_to_+2": ["Al1–N6 2.269 → 2.472", "N1–C1 1.361 → 1.530", "C1–Y1 2.427 → 2.334", "Al4–N1 2.008 → 1.935", "Al3–N5 1.823 → 1.888", "N1–Al5 2.054 → 1.993"], "columns": "atom | place at x = 0, in Å from the defect's middle | move to x = 1, in Å | moments at x = 0 and 1, in μB | Bader charges likewise", "nearest_atoms": ["C1 | -0.93 -0.01 -0.70 | 0.11 -0.18 0.22 | 0.00 0.50 | -0.64 -1.33", "Y1 | 1.12 0.38 0.55 | 0.04 0.06 0.04 | 0.00 0.09 | 2.00 1.98", "N1 | -1.59 0.40 -1.82 | 0.02 -0.05 0.12 | 0.00 0.11 | -1.89 -1.88", "Al1 | -0.04 -0.48 -2.42 | 0.00 -0.02 0.15 | 0.00 0.03 | 2.48 2.47", "Al2 | -2.05 0.69 0.82 | 0.04 -0.04 0.01 | 0.00 0.03 | 2.45 2.46", "N2 | 1.32 2.46 0.08 | 0.01 0.05 -0.01 | 0.00 0.00 | -2.31 -2.32", "N3 | 3.04 -0.46 0.07 | 0.02 0.00 -0.01 | 0.00 0.01 | -2.33 -2.34", "N4 | 1.33 0.52 2.75 | 0.00 0.01 0.04 | 0.00 0.01 | -2.35 -2.36", "Al3 | -0.22 -2.55 0.83 | -0.06 0.26 -0.16 | 0.00 0.04 | 2.42 2.42", "Al4 | -3.41 -0.42 -1.66 | 0.07 -0.01 0.02 | 0.00 0.03 | 2.48 2.48", "Al5 | -1.76 2.44 -1.65 | 0.04 -0.11 0.02 | 0.00 0.02 | 2.48 2.48", "N5 | -0.19 -2.13 2.60 | -0.01 0.03 -0.06 | 0.00 0.01 | -2.47 -2.46", "N6 | -0.14 -0.39 -4.69 | -0.01 0.00 -0.06 | 0.00 0.00 | -2.51 -2.50"]}, "curves_in_HSE06": {"columns": "x | Q in u½Å | the cell's energy in eV above its own minimum, of C_N–Y_Al(+3) | of C_N–Y_Al(+2). Brackets mark a point that the curve leaves out, as one charge's electrons are changing their state there or before it, and a dash one that wasn't obtained.", "points": ["-1.34 | -3.52 | 2.627 | 5.535", "-1.02 | -2.68 | 1.424 | 3.912", "-0.70 | -1.83 | 0.624 | 2.638", "-0.37 | -0.97 | 0.162 | 1.646", "0.00 | 0.00 | 0.000 | 0.854", "0.25 | 0.66 | 0.067 | 0.476", "0.50 | 1.31 | 0.254 | 0.212", "0.75 | 1.97 | 0.545 | 0.054", "1.00 | 2.62 | 0.927 | 0.000", "1.40 | 3.69 | 1.727 | 0.165", "1.75 | 4.59 | 2.640 | 0.667", "2.03 | 5.32 | (3.634) | 1.484", "2.27 | 5.95 | (4.857) | 2.697"]}, "host_crystal": {"primitive_cell_Å": ["3.1071 0.0000 0.0000", "-1.5536 2.6908 0.0000", "0.0000 0.0000 4.9789"], "supercell_matrix": [[-4, 0, 0], [1, -2, 2], [2, 5, 0]], "nearest_image_Å": 12.4, "means_over_directions_in_r²SCAN": {"optical_permittivity": 4.24, "static_permittivity": 8.23, "mean_longitudinal_optical_phonon_meV": 113}, "masses_of_one_band_and_valley_in_HSE06": {"electron": {"density_of_states": 0.3, "harmonic_mean": 0.3}, "hole": {"density_of_states": 1.6, "harmonic_mean": 0.64}}}, "notes_on_the_results": {"notes_with_values_in_HSE06_unless_they_name_another_method": ["In C_N–Y_Al(+3), C has left its site.", "At its own structure C_N–Y_Al(+3) has a lower electronic state than the one whose values are given: by 0.04 eV in DD-r²SCAN (net spin 0 μB) and 0.03 eV in r²SCAN (net spin 0 μB).", "At the other charge's structure C_N–Y_Al(+3) has a lower electronic state than the one whose values are given: by 0.06 eV in DD-r²SCAN (net spin 0 μB).", "C_N–Y_Al(+2) is never the lowest charge (a negative U), by at least 0.09 eV: +3 and 0 are equal at 0.63 eV from the valence band's edge."]}, "run_times": ["HSE06 relaxation and search for lower electronic states in our DFT code, 3 runs (160 atoms): 30 to 39 s each on one H100.", "HSE06 in our DFT code: both charges' relaxations, the points of both curves, and the searches for lower electronic states (160 atoms): 176 s on one H100.", "HSE06 relaxation of the perfect supercell, and band edges in the primitive cell, in our DFT code (160 atoms): 16 s on one H200.", "HSE06 electron–phonon couplings with the band edges in our DFT code (160 atoms): 85 s on one H100.", "DD-r²SCAN in our DFT code: both charges' relaxations, the points of both curves, and the searches for lower electronic states (160 atoms): 307 s on one H100.", "DD-r²SCAN relaxation of the perfect supercell, and band edges in the primitive cell, in our DFT code (160 atoms): 17 s on one H200.", "HISS in our DFT code: both charges' relaxations, the points of both curves, and the searches for lower electronic states (160 atoms): 246 s on one H100.", "HISS relaxation of the perfect supercell, and band edges in the primitive cell, in our DFT code (160 atoms): 34 s on one H200.", "r²SCAN in our DFT code: both charges' relaxations, the points of both curves, and the searches for lower electronic states (160 atoms): 899 s on 32 vCPUs (Intel Xeon 6975P-C).", "r²SCAN relaxation of the perfect supercell, and band edges in the primitive cell, in our DFT code (160 atoms): 12 s on one H200."]}